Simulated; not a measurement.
{"formula": "C16H9N3O2", "space_group": "Cc", "property": "band gap", "method": {"name": "HSE06, without phonons or spin–orbit coupling, but for the values that name the coupling", "program": "dft", "known_error": ""}, "values": {"band_gap_eV": 2.99, "gap_type": "direct", "valence_top_at": "Γ", "conduction_bottom_at": "Γ", "least_direct_gap_eV": 2.99, "band_gap_with_spin_orbit_eV": 2.99}, "structure": {"cell": {"a": 23.743, "b": 6.19, "c": 8.066, "beta": 94.73}, "sites": [["C", "4a", 0, 0.0816, 0], ["C", "4a", 0.0196, 0.3989, 0.8366], ["C", "4a", 0.037, 0.2381, 0.9496], ["C", "4a", 0.1437, 0.2505, 0.9539], ["C", "4a", 0.1579, 0.2652, 0.7803], ["C", "4a", 0.1834, 0.2359, 0.0886], ["C", "4a", 0.2199, 0.2592, 0.7626], ["C", "4a", 0.2382, 0.2656, 0.6027], ["C", "4a", 0.2443, 0.2379, 0.0742], ["C", "4a", 0.2603, 0.2458, 0.9005], ["C", "4a", 0.2955, 0.2632, 0.5799], ["C", "4a", 0.3176, 0.2404, 0.8754], ["C", "4a", 0.3352, 0.2517, 0.7161], ["C", "4a", 0.4258, 0.2545, 0.3189], ["C", "4a", 0.4441, 0.4124, 0.4341], ["C", "4a", 0.4638, 0.1002, 0.27], ["H", "4a", 0.0152, 0.0422, 0.5875], ["H", "4a", 0.0491, 0.4782, 0.3031], ["H", "4a", 0.207, 0.2707, 0.4963], ["H", "4a", 0.3085, 0.2686, 0.4546], ["H", "4a", 0.3475, 0.2263, 0.9839], ["H", "4a", 0.3799, 0.2511, 0.6978], ["H", "4a", 0.382, 0.2517, 0.2682], ["H", "4a", 0.4148, 0.4673, 0.973], ["H", "4a", 0.4503, 0.0227, 0.6795], ["O", "4a", 0.1228, 0.2799, 0.6615], ["O", "4a", 0.279, 0.2332, 0.1946], ["N", "4a", 0.0936, 0.2354, 0.0221], ["N", "4a", 0.1027, 0.2133, 0.1897], ["N", "4a", 0.1568, 0.2147, 0.2295]], "relaxed_in": "r²SCAN+rVV10", "starting_structure": "a measured one from the Crystallography Open Database"}, "ground_state": {"method": "r²SCAN+rVV10", "program": "dft", "energy_above_hull_meV_per_atom": 298, "band_gap_eV": 2.24, "magnetic_order": "none"}, "notes_on_the_results": {"notes": ["Spin–orbit coupling doesn't change the gap in r²SCAN on this structure, and so is taken not to change HSE06's.", "The remaining notes are on the crystal's structure and ground state.", "Its volume ends 7% smaller than in the measured structure from which it began. The calculation leaves out thermal and zero-point expansion."]}, "run_times": {"this_property": ["HSE06 single point with band energies (60 atoms, 25 k-points, bands at 6 k-points): 45 s on 32 vCPUs (AMD EPYC).", "r²SCAN single point, 2 runs (60 atoms): 11 s (25 k-points) and 17 s (72 k-points) on 16 vCPUs (AMD EPYC).", "r²SCAN single point with band energies, 3 runs (60 atoms, 25 k-points): from 12 s (bands at 10 k-points) to 30 s (bands at 47 k-points) on 16 vCPUs (AMD EPYC), summing to 57 s.", "r²SCAN+SOC single point with band energies (60 atoms, 25 k-points, with a search for the band edges over many further k-points): 1.8 min on 16 vCPUs (AMD EPYC).", "Together these used 76 vCPU-minutes.", "Of these, the runs added for a study of the band edges with spin–orbit coupling (methods run: r²SCAN, r²SCAN+SOC) used 52 vCPU-minutes.", "A calculation may also rest on runs that weren't added for it."]}}